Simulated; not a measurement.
{"formula": "Ca5Si2Bi2", "space_group": "Cmce", "property": "magnetic ground state among collinear orders", "method": {"name": "r²SCAN+rVV10", "program": "dft", "known_error": "On metals with no moment on V to Ni or in an f shell in our tests, it told rightly whether a magnet has a net moment or is an antiferromagnet in 4 of 7, gave moments to 7 of 18 that have no magnetic order, and made weak magnets' moments several times too large. Its competing phases and elements may have used any of our builds. Put on one zero, their energies agreed within 0.13 meV per atom in nine of ten, but about one magnetic run in fifty ended in another state."}, "notes": ["The moments are spins alone, and a site's is that within a sphere whose radius is about 0.4 of its atom's shortest bond.", "A label such as Ca1 counts that element's sites, in the structure's order.", "The values leave out spin–orbit coupling."], "caution": "Some of these results are doubtful; see the notes after them.", "structure": {"cell": {"a": 15.919, "b": 8.143, "c": 8}, "sites": [["Ca", "4a", 0, 0, 0], ["Ca", "16g", 0.1337, 0.1761, 0.3267], ["Si", "8f", 0, 0.1024, 0.6051], ["Bi", "8d", 0.2046, 0, 0]], "relaxed_in": "r²SCAN+rVV10", "starting_structure": "a calculated one from the Alexandria database"}, "values": {"magnetic_order": "antiferromagnetic", "kind_of_order_is_decided_in_this_method": true, "net_moment_μB_per_formula_unit": 0.0, "site_moments_μB": {"Ca1": [0.04, -0.04], "Ca2": [0.03, -0.03], "Si": [0.11, -0.11], "Bi": [0.04, -0.04]}, "list_of_orders": [{"order": "the ground state's order", "energy_meV_per_magnetic_atom": -9.5}, {"order": "spins opposed in half of the Si–Si pairs at 4.67 Å and all at 6.53 Å", "energy_meV_per_magnetic_atom": -0.9}, {"order": "spins opposed in all of the Si–Si pairs at 4.67 Å and none at 6.53 Å", "energy_meV_per_magnetic_atom": -0.7}, {"order": "parallel spins", "energy_meV_per_magnetic_atom": 0}]}, "ground_state": {"method": "r²SCAN+rVV10", "program": "dft", "energy_above_hull_meV_per_atom": 104}, "notes_on_the_results": {"notes": ["By their coarse meshes of k-points, the list's energies can be several meV off.", "Spins are parallel out to 8.14 Å, and opposed in all of the Si–Si pairs at 8.29 Å and in all at 8.48 Å. Each spin is spread over several atoms or lies between them. The spin density's absolute value adds up to 1.31 μB per formula unit, and the moments within atomic spheres, without their signs, to 0.44. The state that counts as parallel spins has a net moment of 1.17 μB per formula unit. DFT often gives a metal weak moments that the real one lacks, so this one's may not be real.", "This is the lowest state found from 19 collinear starts. The list's distances and energies, per Si, are from rougher runs with fewer k-points, on the structure relaxed from parallel spins. With the full k-points, and relaxed only where that promised a gain, this state lies 7.2 meV per Si below parallel spins. Relaxing this order promised next to no gain, so its structure is the one to which the parallel start relaxed. Most of the moment lies outside the spheres of the atoms that count as magnetic, so these energies aren't couplings between those atoms' spins. The list leaves out the starts that lost their opposed spins, or that were compared only on other k-points, and some higher states. On the structure relaxed from parallel spins, this order lies 7.2 meV per Si below them with the full k-points, and 6.6 below them with a finer mesh.", "Spin–orbit coupling takes the ground state's density of states at the Fermi level from 0.48 to 0.63 per eV per atom. So large a change may come from a sharp peak, and is then unreliable. The coupling's change in the states at the Fermi level is only rough, above all near a band's edge, since its tetrahedra aren't corrected for the bands' curvature. The states vary steeply with energy near the Fermi level, so their average can be far from the density at that level itself."]}}